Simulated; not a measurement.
{"formula": "Pb3Zn3(TeO6)(PO4)2", "space_group": "P321", "property": "Seebeck coefficient against doping and temperature", "of": {"carriers": "electrons"}, "method": {"name": "Boltzmann equation at a constant relaxation time, on HSE06's bands with spin–orbit coupling, as our own script fitted them to its levels and r²SCAN's", "program": "The DFT code and BoltzTraP2 26.3.1", "known_error": "In our only tests with gaps over 1 eV in r²SCAN, on three oxides and TiCoSb, whose gaps reach 2.2 eV, it fell short of all 14 measured coefficients, typically by a third."}, "notes": ["BoltzTraP2 interpolated the bands from 81 k-points that symmetry leaves distinct, and misses further points near the edges by about 3 meV.", "Each mass is that of one parabolic band with as many electrons and the same conductivity or Seebeck coefficient.", "The values without an axis are for grains of all orientations side by side.", "While one sign of carrier conducts, the coefficient depends on how the relaxation time changes with energy, and not on its length. The second set of values has scattering in proportion to the density of states, which in doped crystals missed measurements by more, nearly always falling short, and sometimes had the wrong sign.", "The highest power factor is sought among the dopings of 10¹⁷ to 10²¹ per cm³ that give the coefficient the carriers' own sign, and leave the Fermi level within 0.5 eV of the gap.", "Doping only moves the Fermi level in the static crystal's bands, which is crude at 10²¹ per cm³. Phonon drag and polarons are left out, and whether the crystal can be so doped or so heated isn't calculated.", "The remaining notes are on the crystal's structure and ground state.", "The gap in r²SCAN is typically 20 to 30% too narrow, by our tests.", "With spin–orbit coupling a gap in r²SCAN is usually too narrow, so it needn't be nearer the real one than the gap without."], "caution": "Some of these results are doubtful; see the notes after them.", "values": {"net_doping_per_cm3": [1e+18, 1e+19, 1e+20, 1e+21], "seebeck_coefficient_microvolt_per_K": {"300 K": [-419, -227, -75, null], "600 K": [-508, -312, -135, null], "900 K": [-562, -365, -178, -41]}, "seebeck_coefficient_with_scattering_by_density_of_states_microvolt_per_K": {"300 K": [-370, -183, -46, null], "600 K": [-457, -262, -91, null], "900 K": [-507, -310, -127, 14]}, "seebeck_coefficient_by_axis_microvolt_per_K": {"a": {"300 K": [-418, -226, -75, null], "600 K": [-508, -312, -134, null], "900 K": [-561, -364, -178, -37]}, "c": {"300 K": [-420, -228, -75, null], "600 K": [-509, -313, -136, null], "900 K": [-563, -366, -180, -49]}}, "conductivity_over_relaxation_time_1e18_per_ohm_m_s": {"300 K": [0.049, 0.49, 4.6, null], "600 K": [0.047, 0.47, 4.4, null], "900 K": [0.044, 0.44, 4.2, 26]}, "conductivity_over_relaxation_time_by_axis_1e18_per_ohm_m_s": {"a": {"300 K": [0.049, 0.48, 4.6, null], "600 K": [0.046, 0.46, 4.4, null], "900 K": [0.043, 0.43, 4.1, 25]}, "c": {"300 K": [0.05, 0.5, 4.7, null], "600 K": [0.048, 0.48, 4.6, null], "900 K": [0.045, 0.45, 4.3, 28]}}, "fermi_level_above_the_conduction_band_bottom_eV": {"300 K": [-0.06, 0.01, 0.13, null], "600 K": [-0.18, -0.05, 0.11, null], "900 K": [-0.32, -0.13, 0.08, 0.48]}, "conductivity_mass_in_electron_masses": {"300 K": [0.58, 0.58, 0.61, null], "600 K": [0.6, 0.6, 0.64, null], "900 K": [0.64, 0.64, 0.68, 1.1]}, "seebeck_mass_in_electron_masses": {"300 K": [0.56, 0.56, 0.56, null], "600 K": [0.56, 0.56, 0.57, null], "900 K": [0.57, 0.57, 0.57, 0.46]}, "highest_power_factor_over_relaxation_time_1e10_W_per_m_K2_s": {"300 K": 3.0, "600 K": 8.1, "900 K": 14}, "doping_at_that_power_factor_per_cm3": {"300 K": 3e+19, "600 K": 9e+19, "900 K": 2e+20}, "seebeck_coefficient_at_that_power_factor_microvolt_per_K": {"300 K": -138, "600 K": -140, "900 K": -149}, "gap_of_these_bands_eV": 4.44}, "structure": {"cell": {"a": 8.402, "c": 5.195}, "sites": [["Pb", "3e", 0.4063, 0, 0], ["Zn", "3f", 0.7506, 0, 0.5], ["P", "2d", "1/3", "2/3", 0.4526], ["Te", "1a", 0, 0, 0], ["O", "2d", "1/3", "2/3", 0.7458], ["O", "6g", 0.0923, 0.2165, 0.7883], ["O", "6g", 0.2007, 0.7269, 0.3382]], "relaxed_in": "r²SCAN", "starting_structure": "a measured one from the Crystallography Open Database"}, "ground_state": {"method": "r²SCAN", "program": "dft", "energy_above_hull_meV_per_atom": 0, "magnetic_order": "none"}, "notes_on_the_results": {"notes": ["The bands are r²SCAN's, corrected by a fit to HSE06's own levels at 60 k-points. Near the edges the fit misses a point that is left out of it by about 22 meV, on average.", "The bands have a gap of 4.44 eV, against a gap of 3.56 eV in r²SCAN with spin–orbit coupling.", "Within 0.3 eV of their bottom, the conduction bands have minima at A (one valley). Near the valence band's top the fit misses one of HSE06's own levels by 98 meV. Valleys with a barrier of under 15 meV between them count as one.", "A null Seebeck coefficient at one doping is where the Fermi level would lie over 0.5 eV beyond the gap, which wasn't calculated."]}, "run_times": {"this_property": ["r²SCAN+SOC single point with band energies, 5 runs (23 atoms, 36 k-points): from 19 s (bands at 4 k-points) to 74 s (bands at 72 k-points) on 16 vCPUs (AMD EPYC), summing to 2.9 min.", "Gaussian-process model of a hybrid's correction to the bands, 5 runs: 1 to 3 s each on 4 vCPUs, summing to 10 s.", "HSE06+SOC single point with band energies, 8 runs (23 atoms, 16 k-points, light settings): from 3.0 min (bands at 6 k-points) to 6.8 min (bands at 9 k-points) on 32 vCPUs, summing to 32 min.", "BoltzTraP2, band interpolation and Boltzmann transport (23 atoms, 28 bands, 81 irreducible k-points): 10 s on 4 vCPUs (AMD EPYC).", "BoltzTraP2, band interpolation and search for valleys (23 atoms, 28 bands, 81 irreducible k-points): 4 s on 4 vCPUs (Intel Xeon).", "Together these used 18 vCPU-hours."]}}